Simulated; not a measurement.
{"formula": "MgPd6Pt2", "space_group": "P4_2/mnm", "property": "relaxed structure and formation energy", "method": {"name": "r²SCAN", "program": "dft", "known_error": "On alloys and other crystals with few anions or none in our tests, it missed measured formation enthalpies by 0.05 eV per atom and volumes by 1.5% on average. Its competing phases and elements may have used any of our builds. Put on one zero, their energies agreed within 0.13 meV per atom in nine of ten, but about one magnetic run in fifty ended in another state."}, "notes": ["A learned potential took the relaxation's first steps, and DFT finished it. No distortion of lower symmetry was looked for, except any that an order of spins or orbitals brings, so the crystal may be unstable against one.", "The values with spin–orbit coupling rest on a further run, with no atom moved. All the others leave it out.", "The hull is built from a list of measured and predicted phases of these elements, in the same method. Most of those were relaxed by a learned potential and then loosely by DFT, which in a few left the potential's cell as it was.", "In our tests the cohesive energies of 22 transition metals missed by 0.4 eV per atom on average, and a compound carries its elements' errors in proportion.", "The states at the Fermi level are averaged over about 0.1 eV.", "A label such as Pd1 counts that element's sites, in the structure's order.", "The formation energy is relative to hcp Mg, fcc Pd (ferromagnetic in r²SCAN, unlike the real metal; the moments lower that metal by about 10 meV per Pd atom) and fcc Pt.", "Our list of phases has no other structure of this formula, so none was compared."], "structure": {"cell": {"a": 8.299, "c": 3.929}, "sites": [["Mg", "2a", 0, 0, 0], ["Pd", "4f", 0.3376, 0.3376, 0], ["Pd", "8i", 0.0039, 0.3315, 0], ["Pt", "4g", 0.3315, 0.6685, 0]], "relaxed_in": "r²SCAN", "before_relaxation": {"source": "a calculated one from the Alexandria database", "space_group": "P4_2/mnm", "cell": {"a": 8.355, "c": 3.98}, "sites": [["Mg", "2a", 0, 0, 0], ["Pd", "4f", 0.3378, 0.3378, 0], ["Pd", "8i", 0.004, 0.331, 0], ["Pt", "4g", 0.3311, 0.6689, 0]]}}, "values": {"formation_energy_eV_per_atom": -0.256, "energy_above_hull_meV_per_atom": 16, "cohesive_energy_eV_per_atom": 4.44, "band_gap_eV": 0.0, "states_at_fermi_level_per_eV_per_atom": 1.1, "unenhanced_sommerfeld_coefficient_mJ_per_K2_per_mol_of_atoms": 2.58, "density_g_per_cm3": 12.92, "volume_Å3_per_atom": 15.03, "magnetic_order": "none", "formation_energy_with_spin_orbit_eV_per_atom": -0.252, "band_gap_with_spin_orbit_eV": 0.0, "states_at_fermi_level_with_spin_orbit_per_eV_per_atom": 1.09, "dimensions_of_bonding": 3, "is_polar": false, "nearest_neighbours_Å": {"Mg–Pd": 2.74, "Pd–Pt": 2.75}, "neighbours": {"Mg": "8 Pd (4 at 2.74 and 4 at 2.75 Å) and 4 Pt at 2.79 Å [cuboctahedron]", "Pd1": "2 Mg at 2.74 Å, 4 Pt (2 at 2.75 and 2 at 2.79 Å) and 6 Pd (2 at 2.77 and 4 at 2.78 Å) [cuboctahedron]", "Pd2": "3 Pt (2 at 2.75 and 1 at 2.78 Å), 1 Mg at 2.75 Å and 8 Pd at 2.77 to 2.80 Å [cuboctahedron]", "Pt": "10 Pd (6 at 2.75, 2 at 2.78 and 2 at 2.79 Å) and 2 Mg at 2.79 Å [cuboctahedron]"}, "shortest_distances_of_other_pairs_Å": {"Mg–Mg": 3.93, "Pt–Pt": 3.93}, "lowest_mixture_of_other_formulas": [{"formula": "MgPd6Pt", "space_group": "Fm-3m", "share_of_atoms": 0.694, "formation_energy_eV_per_atom": -0.291, "structure_is_by_analogy": true}, {"formula": "MgPd2Pt5", "space_group": "I4/mmm", "share_of_atoms": 0.194, "formation_energy_eV_per_atom": -0.351, "structure_is_from": "Alexandria"}, {"formula": "Pd7Pt", "space_group": "Fm-3m", "share_of_atoms": 0.111, "formation_energy_eV_per_atom": -0.015, "structure_is_from": "Alexandria"}], "energy_above_that_mixture_meV_per_atom": 16}, "notes_on_the_results": {"notes": ["The relaxed crystal is itself among the listed phases, one from Alexandria.", "No lower state came from starting with parallel or opposed spins."]}, "run_times": {"relaxation_and_ground_state": ["The learned potential PET-MAD, first guess at the structure, which DFT may not use (18 atoms): 17 s on 4 vCPUs (AMD EPYC).", "r²SCAN single point, 9 runs (18 atoms): from 20 s (108 k-points, light settings) to 69 s (108 k-points, spin-polarised, light settings) on 4 vCPUs, summing to 6.1 min.", "r²SCAN single point, 11 runs: from 8 s (18 atoms, 108 k-points, spin-polarised, light settings) to 40 s (36 atoms, 80 k-points, spin-polarised, light settings) on 16 vCPUs, summing to 3.3 min.", "r²SCAN relaxation (18 atoms, 160 k-points, 5 steps): 11 s on 16 vCPUs (AMD EPYC).", "r²SCAN single point with band energies (18 atoms, 160 k-points, bands at 109 k-points): 14 s on 16 vCPUs (AMD EPYC).", "r²SCAN single point with density of states (18 atoms, 64 k-points, 512-point k-mesh for the density of states): 11 s on 16 vCPUs (AMD EPYC).", "r²SCAN+SOC single point with density of states (18 atoms, 64 k-points, 512-point k-mesh for the density of states): 30 s on 16 vCPUs (AMD EPYC).", "Together these used 96 vCPU-minutes."]}}